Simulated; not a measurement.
{"formula": "La2BiO5", "space_group": "C2", "property": "effective masses", "method": {"name": "r²SCAN without spin–orbit coupling or phonons, as the bare bands' conductivity masses, averaged over each edge's carriers at 300 K", "program": "The DFT code and BoltzTraP2 26.3.1", "known_error": "We have no test on bands as narrow as its holes', whose masses depend strongly on the functional, and whose real carriers often hop as small polarons, while in our tests the electrons' masses of 12 semiconductors were 8% off HSE06's."}, "notes": ["A carrier's mass is the harmonic mean over directions.", "The distance to the next band is the least at one k-point, among the states within 0.1 eV of the edge.", "Coordinates of k are in the reciprocal axes of the conventional cell.", "The remaining notes are on the crystal's structure and ground state.", "The gap in r²SCAN is typically 20 to 30% too narrow, by our tests."], "values": {"electron_mass_mₑ": 1.1, "electron_masses_by_direction_mₑ": {"at 7° from [101]": 0.6, "along b": 1.8, "at 8° from [10−1]": 2.0}, "electron_density_of_states_mass_mₑ": 1.2, "effective_density_of_conduction_states_at_300_K_per_cm3": 3.4e+19, "conduction_bottom_at": "zone-boundary point k = (0, 1, 0)", "distance_to_the_next_conduction_band_eV": 2.43, "hole_mass_mₑ": 5.0, "hole_masses_by_direction_mₑ": {"at 18° from [10−1]": 3.5, "at 18° from [101]": 4.3, "along b": 12}, "hole_density_of_states_mass_mₑ": 7.0, "effective_density_of_valence_states_at_300_K_per_cm3": 4.6e+20, "valence_top_at": "near k = (0.46, 0.92, −0.4)", "distance_to_the_next_valence_band_eV": 0.13}, "structure": {"cell": {"a": 5.684, "b": 17.008, "c": 5.613, "beta": 93.78}, "sites": [["La", "2a", 0, 0, 0], ["La", "2a", 0, 0.3247, 0], ["La", "2a", 0, 0.6618, 0], ["La", "2b", 0, 0.1633, 0.5], ["Bi", "2b", 0, 0.5115, 0.5], ["Bi", "2b", 0, 0.8074, 0.5], ["O", "4c", 0.1603, 0.4259, 0.7337], ["O", "4c", 0.2351, 0.7451, 0.2616], ["O", "4c", 0.2383, 0.585, 0.7373], ["O", "4c", 0.2495, 0.2531, 0.2447], ["O", "4c", 0.248, 0.5518, 0.2616]], "relaxed_in": "r²SCAN", "starting_structure": "a calculated one from the Alexandria database"}, "ground_state": {"method": "r²SCAN", "program": "dft", "energy_above_hull_meV_per_atom": 109, "magnetic_order": "none"}, "run_times": {"this_property": ["r²SCAN single point with band energies, 5 runs (16 atoms, 32 k-points): from 16 s (bands at 72 k-points) to 49 s (bands at 320 k-points) on 16 vCPUs (AMD EPYC), summing to 3.1 min.", "r²SCAN single point with band energies (16 atoms, 32 k-points, bands at 1 k-point): 12 s on 4 vCPUs (AMD EPYC).", "BoltzTraP2, band interpolation and Boltzmann transport (16 atoms, 5 bands, 511 irreducible k-points): 7 s on 4 vCPUs (AMD EPYC).", "Together these used 50 vCPU-minutes."]}}